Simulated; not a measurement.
{"formula": "HgZnTe2", "space_group": "Pmn2_1", "property": "electric field gradients and quadrupole couplings", "method": {"name": "r²SCAN+rVV10", "program": "dft", "known_error": "These runs use's own PAW data, which differ from the ground state's."}, "notes": ["The gradients are for atoms at rest. Vzz is the tensor's principal value of largest size. A coupling is the size of eQVzz/h, for the isotope's tabulated quadrupole moment Q (Stone, IAEA, INDC(NDS)-0833, 2021). A site's number counts its element's sites in the structure's order.", "Spin–orbit coupling is left out, which can move the gradients at and beside Hg and Te. In our tests it moved some heavy elements' by next to nothing, and Bi's in Bi₂Se₃ by over half.", "We haven't compared a gradient at Hg with measurement, so the known error doesn't cover it.", "The remaining notes are on the crystal's structure and ground state.", "The ground state's two gaps alone don't show whether spin–orbit coupling has inverted the bands.", "With spin–orbit coupling a gap in r²SCAN+rVV10 is usually too narrow, unless the bands are inverted, so it needn't be nearer the real one than the gap without."], "caution": "The crystal's structure or ground state is in some doubt; see the notes after the results.", "structure": {"cell": {"a": 4.439, "b": 8.916, "c": 6.302}, "sites": [["Hg", "2a", 0, 0.1388, 0], ["Zn", "2a", 0, 0.6185, -0.0003], ["Te", "2a", 0, 0.3907, 0.2679], ["Te", "2a", 0, 0.8652, 0.2264]], "relaxed_in": "r²SCAN+rVV10", "starting_structure": "a calculated one from the Alexandria database"}, "values": {"sites": {"Hg": {"Vzz_1e21_V_per_m2": -3.19, "asymmetry": 0.62, "Vzz_axis": "at 20° to its shortest bond (to Te)", "isotope": "201Hg", "quadrupole_coupling_size_MHz": 29.9, "highest_NQR_line_MHz": 15.9}, "Zn": {"Vzz_1e21_V_per_m2": -0.42, "asymmetry": 0.32, "isotope": "67Zn", "quadrupole_coupling_size_MHz": 1.25, "highest_NQR_line_MHz": 0.367}, "Te1": {"Vzz_1e21_V_per_m2": 7.27, "asymmetry": 0.49}, "Te2": {"Vzz_1e21_V_per_m2": 5.19, "asymmetry": 0.68}}}, "ground_state": {"method": "r²SCAN+rVV10", "program": "dft", "energy_above_hull_meV_per_atom": 8, "magnetic_order": "none"}, "notes_on_the_results": {"notes": ["The remaining notes are on the crystal's structure and ground state.", "Another structure of this formula, one built by analogy in space group I-42d, lies 6 meV per atom below the crystal.", "In r²SCAN+rVV10, a gap as narrow as this crystal's is often half the real one, or less."]}, "run_times": {"this_property": ["r²SCAN+rVV10 single point with electric field gradients (8 atoms, 144 k-points): 15 s on 4 vCPUs (Intel Xeon)."]}}